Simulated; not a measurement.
{"formula": "PrOI", "space_group": "P4/nmm", "property": "refractive index and optical absorption", "method": {"name": "r²SCAN+rVV10 by independent particles, moved to HSE06's gap, without excitons, local fields, phonons or spin–orbit coupling", "program": "our DFT code"}, "notes": ["The remaining notes are on the crystal's structure and ground state.", "Pr is calculated as trivalent, with its 4f electrons held in the core, so their moment and levels are left out. Its PAW file is pslibrary's, regenerated with an added f projector that was set by agreement with VASP.", "The gap in r²SCAN+rVV10 is usually too narrow, but the 4f levels that are left out, above all Pr's and Tb's, can really lie inside a wide gap, and make the real one narrower still.", "With spin–orbit coupling a gap in r²SCAN+rVV10 is usually too narrow, so it needn't be nearer the real one than the gap without.", "The ground state's values with spin–orbit coupling are our DFT code's without it, plus the changes that VASP finds in r²SCAN, since our DFT code can't add it with our PAW files that hold 4f electrons in the core."], "caution": "Some of these results are doubtful; see the notes after them.", "values": {"refractive_index_at_long_wavelengths": 2.13, "electronic_permittivity": 4.52, "refractive_index_at_589_nm": 2.19, "refractive_index_at_589_nm_by_polarisation": {"across c": 2.22, "along c": 2.11}, "birefringence_at_long_wavelengths": 0.101, "birefringence_at_589_nm": 0.111, "abbe_number": 26, "onset_of_direct_absorption_at_1_per_μm_eV": 5.2, "onset_above_band_gap_eV": 0.52, "onset_of_direct_absorption_at_10_per_μm_eV": 5.27, "direct_absorption_at_589_nm_per_μm": 0, "efficiency_of_an_ideal_solar_cell_0.5_μm_thick_by_direct_absorption_percent": 0.0}, "structure": {"origin_choice": 2, "cell": {"a": 4.107, "c": 9.202}, "sites": [["Pr", "2c", 0.25, 0.25, 0.1282], ["O", "2a", 0.75, 0.25, 0], ["I", "2c", 0.25, 0.25, 0.668]], "relaxed_in": "r²SCAN+rVV10", "starting_structure": "a measured one from the Crystallography Open Database"}, "ground_state": {"method": "r²SCAN+rVV10", "program": "our DFT code", "energy_above_hull_meV_per_atom": 0, "magnetic_order_without_4f_moments": "none"}, "notes_on_the_results": {"notes": ["Every transition is moved up by 0.60 eV, which makes the least direct gap 4.73 eV, as in HSE06. The band gap in HSE06 is 4.69 eV, and without phonons nothing is absorbed between the two.", "The transition across r²SCAN+rVV10's least direct gap, at Γ, is forbidden or nearly so: its Kane energy 2|p|²/m is under 0.01 eV. The first transition at that point whose mean Kane energy is 1 eV or more lies 0.58 eV higher.", "Direct absorption that is under 1 per μm, but can still matter in a thick piece, begins at the least direct gap of 4.73 eV.", "The polarisations' onsets lie close together: their spread, from where one reaches 1 per μm to where all do, is 0.01 eV.", "Up to 12 eV, the mean ε₂, smoothed, has peaks of 8.5 at 7.1 eV and 8.3 at 8.2 eV.", "Local fields would lower the index and the absorption most for light polarised perpendicular to its layers. In our tests on four layered semiconductors, that index less the one within the layers was 0.2 to 0.6 too high, so a large birefringence may be half the real one, and a small one many times too small or of the wrong sign. If p, d or f levels of I form a band edge, spin–orbit coupling mixes them, which can brighten a weak or forbidden transition, though not one that parity forbids. The 4f electrons of Pr are held in the core, so every transition from or to them is missing, and the real crystal can absorb light below these onsets.", "Spin–orbit coupling, which is left out, narrows the least direct gap by an estimated 0.33 eV, and may move the onsets by as much.", "The onsets share the error of HSE06's gap. In our tests on crystals other than halides to which it gave 4 to 6 eV, HSE06 missed 14 measured band gaps by 0.4 eV on average, nearly always too narrow, and 28 edges of absorption by as much, either way.", "The remaining notes are on the crystal's structure and ground state.", "The ground state's band edges weren't searched for again with spin–orbit coupling, so its gap with that may be too wide."], "on_the_method": {"known_error": "We have no test with 4f electrons held in the core, and in our tests on 54 other crystals with direct gaps over 1.2 eV, it missed the refractive index measured below the gap by 3% on average."}}, "run_times": {"this_property": ["Our DFT code, HSE06 single point with band energies (6 atoms, 36 k-points, bands at 5 k-points): 32 s on 16 vCPUs (AMD EPYC).", "Our DFT code, r²SCAN+rVV10 single point with independent-particle optics, 2 runs (6 atoms, 100 k-points): 10 s (1 k-point for the optics, 25 empty bands) and 61 s (39 empty bands) on 4 vCPUs (AMD EPYC).", "Together these used 13 vCPU-minutes."]}}